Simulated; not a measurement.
{"material": "amorphous SiO₂/largely crystalline HfO₂ with an oxide layer of 50% Be and 50% Mg", "family": "dipole layers between amorphous silica and largely crystalline hafnia", "design": {"dopant": "Mg", "codopant": "Be", "share": 50}, "added_cations_1e14_per_cm2": {"Be": 3.63, "Mg": 3.63}, "method": "Learned potentials made this structure. NEP89 quenched the two films, and PET-MAD relaxed them, and then, with every mass set to 25 u, melted the middle of the stack at 5000 K, held it at 3200 K for 4.5 ps, cooled it to 1400 K in 9 ps and then to 100 K, and relaxed it. r²SCAN at 500 eV (PAW, Γ point, dipole correction) then relaxed it for up to 12 steps, towards 0.12 eV/Å. Atoms tagged 0 stayed where the potentials put them, and those tagged 2 moved as one body. The undoped stacks' and crystalline oxides' values were calculated beforehand in the DFT code, with the same PAW files. A threshold shift is the vacuum step of a blank, which is the same stack with a layer of HfO₂, less this stack's.", "check_against_measurements": "This method missed its check: for six elements, differences between mean shifts were 0.32 V off, where 0.25 was allowed and predicting no change gives 0.44. That supports a large change's direction, and not its size. The other quantities are unchecked. No measured shift was compared for Be.", "limits": "There is no silicon channel, gate metal or fixed charge, and the layer was put at the interface by hand. The potentials have no explicit long-range electrostatics. PET-MAD's energies favour large dipoles more than r²SCAN's do, so it probably exaggerates differences between layers. The slab's free faces can set its gap. The melt's height is fixed by an assumed volume for each oxide, which the added thickness mostly repeats.", "note": "This is one small glass. Its step scatters from glass to glass by 0.6 to 1.2 V, depending on the layer, so only the mean of many is a prediction. A state's shares are as the DFT code divides it among the atoms, and another division would give other shares.", "zero_of_the_shifts": "The blank only adds HfO₂ to HfO₂, which should shift nothing, yet its vacuum step lies 0.26 ± 0.05 V from that of the stack with no layer, for an unknown cause. So the zero of these shifts is unsure by about that much, and those from the blank were mostly more negative than the measured ones. This layer's mean shift is negative from the blank and positive from the stack with no layer, so the calculation doesn't show which way it moves a threshold.", "threshold_shift_of_all_cells_V": {"mean": -0.134, "standard_error": 0.073, "cells": 125, "mean_from_the_stack_with_no_layer": 0.137}, "r2SCAN": {"vacuum_step_hafnia_less_silica_eV": -0.881, "slab_gap_eV": 4.553, "highest_filled_state_shares": {"O": 0.95, "Si": 0.0, "Hf": 0.05, "Mg": 0.0, "Be": 0.0}, "lowest_empty_state_shares": {"O": 0.4, "Si": 0.0, "Hf": 0.59, "Mg": 0.0, "Be": 0.0}, "threshold_shift_V": -0.727, "largest_force_left_eV_per_angstrom": 0.104, "dopants": {"Be": {"effective_coordination_number": 2.91, "oxygen_bond_angstrom": 1.534, "share_of_its_oxygens_on_Si": 0.64, "share_of_its_oxygens_on_Hf": 0.36}, "Mg": {"effective_coordination_number": 4.56, "oxygen_bond_angstrom": 2.056, "share_of_its_oxygens_on_Si": 0.62, "share_of_its_oxygens_on_Hf": 0.5}}, "Si_O_Si_bridges": 42, "oxygens_on_one_Si": 12, "O_O_bonds": 0}, "structure_from_the_learned_potentials": {"cell_angstrom": [10.5, 10.5, 28.0], "elements": "O O O Si O Si O Si O O O Si Si O Si O Si O O Si O O O Si Si O O O Si Si O Si O Si O Si O Si O Si O O Si O Si O O O O Si O O O O O O O O O O Si O Si O Si O O O O O Si O Hf Hf O Hf O O O O O O Hf O Hf Hf O Hf O Hf O O O O O Hf Hf Hf O O Hf O Hf O O O O Hf Hf O O O Hf O O O Hf O O Hf O O O Hf O O O O O O Hf O Hf O O O Hf O O Hf O O Hf O Mg O O O O O Mg O Be O Mg Mg Be Be Be O", "tags": "1110100110100011111010010000001110010101011001001011010100111100100011102221121221221211112211121112121211212121221211222122212121112122121212211111111111111111", "positions_angstrom": [[2.676, 5.857, 10.098], [5.632, 10.101, 12.06], [4.405, 0.21, 9.851], [3.048, 6.274, 8.575], [4.239, 6.714, 12.17], [3.704, 4.766, 6.11], [3.866, 1.414, 7.621], [4.314, 0.226, 11.512], [0.549, 0.543, 12.439], [5.513, 8.206, 5.495], [6.032, 6.783, 10.265], [8.765, 9.824, 6.428], [5.03, 0.634, 8.437], [2.208, 0.648, 5.672], [1.485, 9.788, 11.93], [6.881, 7.537, 12.648], [5.771, 7.756, 9.014], [7.859, 6.175, 14.576], [8.276, 1.12, 9.95], [8.962, 6.721, 6.619], [7.726, 1.302, 16.655], [8.94, 5.704, 7.899], [10.147, 10.12, 5.584], [2.957, 5.784, 11.706], [7.987, 1.631, 8.415], [7.657, 6.452, 5.649], [0.04, 3.918, 9.056], [5.44, 9.821, 7.546], [5.764, 9.775, 5.939], [8.961, 4.293, 8.696], [3.064, 9.972, 12.19], [8.585, 5.032, 15.422], [0.457, 1.348, 9.377], [3.611, 1.467, 6.02], [2.461, 5.691, 5.507], [5.846, 6.569, 11.844], [8.666, 0.412, 7.618], [8.129, 9.898, 10.201], [1.766, 6.825, 7.754], [0.505, 10.21, 9.177], [6.324, 6.992, 7.693], [7.934, 4.237, 9.999], [3.808, 3.103, 11.049], [6.371, 1.542, 8.488], [6.106, 6.777, 6.087], [8.193, 10.069, 11.809], [8.414, 3.063, 7.766], [5.112, 5.533, 5.684], [1.49, 9.643, 10.3], [1.471, 6.856, 6.145], [6.886, 9.025, 9.509], [9.577, 9.47, 9.57], [4.819, 0.511, 5.344], [3.428, 4.283, 12.083], [8.879, 8.308, 7.024], [5.311, 3.438, 10.414], [3.632, 4.993, 7.731], [3.628, 3.132, 5.698], [9.534, 6.567, 12.645], [0.055, 3.072, 11.464], [8.284, 7.265, 13.459], [9.498, 5.642, 16.662], [1.202, 9.896, 6.09], [1.726, 8.403, 5.61], [6.771, 3.814, 11.131], [1.096, 9.805, 7.694], [4.09, 7.516, 8.774], [7.354, 10.024, 5.611], [6.42, 5.074, 12.107], [4.056, 1.783, 11.918], [0.812, 2.822, 10.035], [10.402, 6.494, 5.877], [4.181, 9.35, 22.222], [9.438, 9.345, 22.235], [5.328, 0.597, 22.656], [3.218, 9.402, 18.54], [1.861, 4.07, 18.977], [0.401, 2.345, 20.838], [4.549, 5.933, 16.869], [5.653, 5.849, 20.837], [5.324, 4.1, 22.652], [4.375, 0.639, 18.724], [4.177, 5.846, 22.222], [8.184, 2.345, 20.652], [8.57, 10.204, 15.369], [1.519, 0.597, 21.12], [9.539, 4.047, 18.741], [0.588, 7.64, 17.392], [2.069, 2.143, 16.954], [8.46, 5.727, 18.56], [0.404, 9.347, 20.839], [8.179, 5.848, 20.651], [4.669, 9.347, 16.97], [0.181, 0.188, 15.241], [7.187, 9.247, 16.863], [1.514, 7.596, 21.116], [5.787, 4.273, 17.182], [5.867, 0.523, 17.296], [7.016, 5.989, 17.179], [2.888, 0.602, 22.595], [0.718, 0.643, 17.182], [0.081, 7.591, 22.65], [3.097, 5.803, 18.479], [5.323, 7.597, 22.653], [4.271, 7.582, 18.802], [9.739, 9.239, 16.969], [8.142, 0.597, 22.613], [5.718, 7.606, 17.423], [4.178, 2.346, 22.224], [7.058, 0.369, 14.184], [2.926, 5.843, 20.633], [1.621, 5.926, 17.066], [1.515, 4.095, 21.117], [2.932, 9.358, 20.635], [0.956, 8.502, 12.668], [5.659, 9.35, 20.843], [8.557, 2.281, 18.37], [7.022, 3.927, 18.781], [2.884, 4.098, 22.591], [9.436, 2.342, 22.234], [0.399, 5.844, 20.834], [4.331, 4.132, 18.623], [8.138, 7.598, 22.608], [6.769, 4.098, 21.134], [0.08, 4.094, 22.652], [7.064, 0.539, 18.972], [2.931, 2.345, 20.634], [9.736, 4.215, 14.532], [2.884, 7.599, 22.585], [1.81, 9.286, 17.071], [8.444, 9.317, 18.553], [9.566, 7.463, 18.726], [9.433, 5.843, 22.233], [8.719, 8.601, 14.24], [8.137, 4.096, 22.608], [8.188, 9.355, 20.652], [3.252, 2.37, 18.512], [0.085, 0.594, 22.655], [1.766, 7.629, 19.008], [6.773, 0.598, 21.137], [7.004, 7.747, 19.016], [5.658, 2.347, 20.844], [6.768, 7.598, 21.134], [5.092, 2.36, 16.86], [7.331, 2.342, 14.136], [9.321, 1.744, 14.038], [7.414, 3.863, 15.654], [1.854, 0.563, 18.99], [2.459, 2.946, 10.088], [1.495, 5.931, 12.418], [10.397, 4.658, 12.661], [9.685, 0.643, 18.636], [0.501, 7.138, 12.541], [7.424, 2.734, 12.161], [0.571, 4.146, 17.429], [9.153, 1.588, 11.85], [6.924, 10.229, 12.754], [0.096, 0.793, 13.858], [9.761, 2.757, 15.16], [10.019, 2.521, 16.684]]}, "structure_after_r2SCAN": {"cell_angstrom": [10.5, 10.5, 28.0], "elements": "O O O Si O Si O Si O O O Si Si O Si O Si O O Si O O O Si Si O O O Si Si O Si O Si O Si O Si O Si O O Si O Si O O O O Si O O O O O O O O O O Si O Si O Si O O O O O Si O Hf Hf O Hf O O O O O O Hf O Hf Hf O Hf O Hf O O O O O Hf Hf Hf O O Hf O Hf O O O O Hf Hf O O O Hf O O O Hf O O Hf O O O Hf O O O O O O Hf O Hf O O O Hf O O Hf O O Hf O Mg O O O O O Mg O Be O Mg Mg Be Be Be O", "tags": "1110100110100011111010010000001110010101011001001011010100111100100011102221121221221211112211121112121211212121221211222122212121112122121212211111111111111111", "positions_angstrom": [[2.698, 5.813, 10.088], [5.658, 10.051, 12.067], [4.435, 0.171, 9.847], [3.048, 6.274, 8.575], [4.259, 6.607, 12.171], [3.704, 4.766, 6.11], [3.866, 1.414, 7.621], [4.325, 0.118, 11.5], [0.666, 0.419, 12.237], [5.513, 8.206, 5.495], [6.029, 6.711, 10.246], [8.765, 9.824, 6.428], [5.03, 0.634, 8.437], [2.208, 0.648, 5.672], [1.554, 9.623, 11.78], [6.911, 7.373, 12.632], [5.767, 7.721, 9.023], [8.044, 5.865, 14.393], [8.27, 1.063, 9.936], [8.962, 6.721, 6.619], [8.071, 0.949, 16.454], [8.94, 5.704, 7.899], [10.147, 10.12, 5.584], [2.987, 5.682, 11.688], [7.987, 1.631, 8.415], [7.657, 6.452, 5.649], [0.04, 3.918, 9.056], [5.44, 9.821, 7.546], [5.764, 9.775, 5.939], [8.961, 4.293, 8.696], [3.125, 9.738, 12.117], [8.798, 4.738, 15.25], [0.447, 1.311, 9.319], [3.611, 1.467, 6.02], [2.461, 5.691, 5.507], [5.85, 6.439, 11.814], [8.666, 0.412, 7.618], [8.137, 9.84, 10.168], [1.766, 6.825, 7.754], [0.514, 10.177, 9.155], [6.324, 6.992, 7.693], [7.929, 4.16, 10.0], [3.8, 2.978, 11.03], [6.371, 1.542, 8.488], [6.106, 6.777, 6.087], [8.214, 9.954, 11.774], [8.414, 3.063, 7.766], [5.112, 5.533, 5.684], [1.585, 9.561, 10.16], [1.471, 6.856, 6.145], [6.883, 8.976, 9.5], [9.6, 9.433, 9.557], [4.819, 0.511, 5.344], [3.453, 4.177, 12.047], [8.879, 8.308, 7.024], [5.32, 3.264, 10.424], [3.632, 4.993, 7.731], [3.628, 3.132, 5.698], [9.556, 6.335, 12.363], [0.076, 2.948, 11.406], [8.371, 6.994, 13.285], [9.838, 5.335, 16.396], [1.202, 9.896, 6.09], [1.726, 8.403, 5.61], [6.784, 3.668, 11.128], [1.096, 9.805, 7.694], [4.09, 7.516, 8.774], [7.354, 10.024, 5.611], [6.395, 4.94, 12.066], [3.948, 1.65, 11.917], [0.821, 2.768, 9.976], [10.402, 6.494, 5.877], [4.59, 8.88, 21.937], [9.847, 8.875, 21.949], [5.737, 0.127, 22.371], [3.585, 8.944, 18.241], [2.242, 3.61, 18.682], [0.811, 1.875, 20.552], [4.916, 5.482, 16.619], [6.063, 5.379, 20.552], [5.733, 3.63, 22.366], [4.751, 0.181, 18.433], [4.586, 5.377, 21.936], [8.593, 1.875, 20.366], [8.866, 9.869, 15.172], [1.928, 0.127, 20.834], [9.929, 3.657, 18.468], [0.945, 7.196, 17.097], [2.44, 1.689, 16.67], [8.844, 5.324, 18.304], [0.814, 8.877, 20.554], [8.588, 5.379, 20.365], [5.032, 8.883, 16.696], [0.457, -0.136, 14.965], [7.552, 8.842, 16.621], [1.923, 7.126, 20.83], [6.131, 3.829, 16.978], [6.221, 0.08, 17.008], [7.393, 5.529, 16.903], [3.297, 0.132, 22.309], [1.093, 0.212, 16.893], [0.49, 7.122, 22.364], [3.461, 5.361, 18.192], [5.733, 7.128, 22.367], [4.665, 7.131, 18.536], [10.09, 8.802, 16.668], [8.551, 0.128, 22.327], [6.085, 7.162, 17.151], [4.588, 1.877, 21.939], [7.144, 0.007, 14.211], [3.336, 5.374, 20.347], [1.98, 5.483, 16.78], [1.924, 3.625, 20.832], [3.342, 8.888, 20.349], [0.918, 8.346, 12.436], [6.068, 8.88, 20.557], [8.946, 1.869, 18.134], [7.41, 3.487, 18.541], [3.294, 3.628, 22.305], [9.845, 1.873, 21.948], [0.808, 5.374, 20.548], [4.701, 3.69, 18.4], [8.548, 7.128, 22.322], [7.178, 3.628, 20.848], [0.49, 3.624, 22.366], [7.437, 0.072, 18.702], [3.341, 1.875, 20.348], [9.918, 3.908, 14.326], [3.294, 7.129, 22.299], [2.163, 8.851, 16.772], [8.828, 8.881, 18.283], [9.977, 7.045, 18.48], [9.842, 5.373, 21.948], [8.918, 8.304, 14.011], [8.547, 3.626, 22.322], [8.597, 8.885, 20.366], [3.634, 1.916, 18.221], [0.494, 0.124, 22.369], [2.163, 7.176, 18.704], [7.183, 0.128, 20.851], [7.408, 7.272, 18.724], [6.067, 1.877, 20.558], [7.178, 7.128, 20.849], [5.431, 1.935, 16.598], [7.418, 1.982, 14.087], [9.419, 1.409, 13.899], [7.714, 3.483, 15.462], [2.238, 0.106, 18.7], [2.467, 2.885, 10.039], [1.532, 5.808, 12.396], [10.494, 4.505, 12.549], [10.066, 0.207, 18.339], [0.497, 6.972, 12.332], [7.452, 2.591, 12.146], [0.954, 3.714, 17.148], [9.198, 1.468, 11.783], [6.964, 9.987, 12.749], [0.255, 0.579, 13.663], [9.908, 2.454, 14.978], [10.362, 2.149, 16.429]]}, "run_times": ["melt and quench of 2 cells with the learned potential PET-MAD, 64 runs (160 atoms): 2,148 to 7,943 s each on 4 vCPUs (AMD EPYC, Intel Xeon).", "r²SCAN relaxation, 126 runs (160 atoms): 101 to 791 s each on 16 vCPUs (AMD EPYC, Intel Xeon).", "HSE06 single point, 4 runs (160 atoms): 426 to 880 s each on 16 vCPUs (AMD EPYC, Intel Xeon)."]}